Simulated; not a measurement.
{"formula": "ZrS2", "space_group": "P-3m1", "property": "the optical frequencies, with the atoms that move in each", "method": {"name": "lattice dynamics at Γ, starting from the crystal as relaxed in B3LYP", "program": "our DFT code", "run_in": "B3LYP", "as_run": ["Our DFT code calculated the vibrations at Γ by perturbation theory in B3LYP, for the relaxed crystal."], "in_general": "The harmonic frequencies at the zone centre of the primitive cell are calculated in the ground state's own method and magnetic order, for a metal or an insulator. They leave out the longitudinal shift, anharmonicity and the rest of the zone, so they can't show that a crystal is stable. Against 15 or more crystals' measurements, r²SCAN's and HSE06's highest frequency was typically 2 or 3% off, more if soft. Our DFT code gives the force constants, or VASP the forces on displaced atoms, from which our own scripts take them. The scripts impose the crystal's symmetry and the acoustic sum rule, and find the modes."}, "notes": ["Our DFT code calculated the vibrations at Γ by perturbation theory in B3LYP, for the relaxed crystal."], "caution": "Some of these results are doubtful; see the notes after them.", "structure": {"cell": {"a": 3.745, "c": 8.987}, "sites": [["Zr", "1a", 0, 0, 0], ["S", "2d", "1/3", "2/3", 0.1584]], "relaxed_in": "B3LYP", "starting_structure": "a calculated one from the Materials Project"}, "values": {"lowest_optical_vibration_at_Γ_in_cm⁻¹": 141, "highest_vibration_at_Γ_without_the_longitudinal_shift_in_cm⁻¹": 333}, "notes_on_the_results": {"notes": ["Optical vibrations at Γ in cm⁻¹, each with the element that has the largest share of its kinetic energy: 141 (×2, 59% S), 246 (×2, 100% S), 308 (100% S), 333 (59% S). In a polar crystal these are the transverse frequencies.", "Each element's frequency in cm⁻¹, if one of its atoms moved in every primitive cell, all in step, with the other atoms held, as a root mean square over sites and directions: Zr 144 and S 225. That leaves out the forces between an atom and its own copies, the nearest 3.7 Å away, so an atom that moved alone could be far faster. The root mean square of all the frequencies at Γ, with the three acoustic ones as zero, is 202 cm⁻¹."], "on_the_method": {"caveats": ["Its layers, chains or molecules are all but unbound in this functional, so its volume probably depends on where the relaxation stopped."]}}, "run_times": {"this_calculation": ["Our DFT code, B3LYP DFPT Γ-point phonons with their ground state (3 atoms, 144 k-points): 88 s on 16 vCPUs (AMD EPYC)."]}}